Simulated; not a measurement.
{"formula": "Y4Rh2Zn", "space_group": "P4/mmm", "property": "Bader charges", "method": {"name": "r²SCAN, with Bader's analysis of the density", "program": "our DFT code", "known_error": "In our tests on over 100 crystals, our DFT code's and VASP's mean charges of an element differed by 0.01 e in the median, and by about 0.3 e at most, in perchlorates, where our DFT code's match a calculation with all the electrons."}, "notes": ["Sites are numbered by element in the order of the structure's list, and are given only where an element's atoms differ by 0.05 e or more.", "A Bader charge is not an oxidation state: in a salt it's usually smaller, and in an alloy it also counts how the atoms share the space.", "Our own script averages the atoms' charges, and gives any maximum of the density on a bond between two like atoms of a non-metal or metalloid to those atoms.", "Electrons between the atoms, as in an electride, count as an atom's unless the density has a maximum there."], "values": {"mean_charges_e": {"Y": 1.48, "Rh": -2.46, "Zn": -0.98}, "charges_of_unlike_sites_e": {"Rh1": -2.58, "Rh2": -2.35}, "mean_basin_volumes_Å3": {"Y": 17.6, "Rh": 35.5, "Zn": 21.8}}, "structure": {"cell": {"a": 4.855, "c": 6.92}, "sites": [["Y", "4i", 0, 0.5, 0.2473], ["Rh", "1a", 0, 0, 0], ["Rh", "1d", 0.5, 0.5, 0.5], ["Zn", "1b", 0, 0, 0.5]], "relaxed_in": "r²SCAN", "starting_structure": "a calculated one from the Alexandria database"}, "ground_state": {"method": "r²SCAN", "program": "our DFT code", "energy_above_hull_meV_per_atom": 83, "magnetic_order": "none"}, "run_times": {"this_property": ["Our DFT code, r²SCAN single point with Bader charges (7 atoms, 490 k-points): 18 s on 4 vCPUs (Intel Xeon)."]}}